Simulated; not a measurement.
{"material": "Cu(001) on Al-ended Nb₂AlC(0001) (211 MAX structure)", "family": "metal films on ceramics with which they would react", "design": {"metal": "Cu(001)", "substrate": "Nb2AlC(0001):Al"}, "interface": "Cu(001) on Al-ended Nb₂AlC(0001) (211 MAX structure)", "metal_structure": "fcc", "model": "A clean film on a clean face, at 0 K. It is strained to a common cell with at least six of its atoms to a layer, and never to a smaller one or a multiple of that, even where the two lattices match, so it usually meets the face at many different sites. The work of adhesion is the work to part them, or twice the metal's surface energy if that is less. The contact angle follows from it by the Young–Dupré equation.", "method": "r²SCAN+rVV10 with PAW at 450 eV, in the DFT code. The learned potential PET-MAD searched for the face's reconstruction and the film's placing, and DFT relaxed the lowest that it found, with the ceramic's lower half held and the film's outer layers rigid. There is no dipole correction. Each material's crystal and surface energy, and an insulator's band edges, were calculated once beforehand, and aren't among this design's timed runs.", "check_against_measurements": {"summary": "This method failed its check. On 45 pairs that would react, changes in the work of adhesion were 1.3 J/m² from those of liquid drops, mostly read at second hand, where 0.45 was allowed and predicting none gives 0.94. Under half of the large changes had the right sign. The drops' works were divided by 0.78, for temperature. A real drop lies on the products of its reaction, while this film lies on the unreacted crystal. The angle was not scored, and the height and any barrier are unchecked.", "properties": {}}, "warnings": ["This face's ending names its highest atoms, or an ionic crystal's highest cation, which needn't make up its whole outer plane."], "work_of_adhesion_J_per_m2": 3.69, "work_to_part_J_per_m2": 3.69, "work_to_part_before_sides_relax_J_per_m2": 3.78, "work_to_part_by_PET_MAD_J_per_m2": 3.01, "given_back_as_sides_relax_J_per_m2": {"film": 0.06, "ceramic": 0.02}, "contact_angle_degrees": 34, "metal_surface_energy_J_per_m2": 2.02, "ceramic_surface_energy_mean_of_both_faces_J_per_m2": 2.66, "first_layer_above_highest_ceramic_atom_angstrom": 1.91, "first_layer_to_nearest_ceramic_atom": {"Cu–Nb": {"least_angstrom": 4.15, "mean_angstrom": 4.27, "film_atoms": 10, "film_atoms_near_the_least": 10, "near_means_within_angstrom": 0.35}, "Cu–C": {"least_angstrom": 5.49, "mean_angstrom": 5.53, "film_atoms": 10, "film_atoms_near_the_least": 10, "near_means_within_angstrom": 0.35}, "Cu–Al": {"least_angstrom": 2.42, "mean_angstrom": 2.46, "film_atoms": 10, "film_atoms_near_the_least": 10, "near_means_within_angstrom": 0.35}}, "in_the_top_angstrom_of_a_cell_of_the_bare_face": "1 Al", "area_angstrom2": 66.5, "film_principal_strains": [0.0659, -0.0154], "angle_as_laid_between_film_shortest_in_plane_bond_and_face_shortest_repeat_degrees": 0.0, "k_mesh": [5, 2, 1], "crystals": ["Nb₂AlC is indexed in P63/mmc, with a = 3.099 Å, c = 13.924 Å, as DFT relaxed it. It started from the Materials Project's entry mp-996162, which PET-MAD relaxed first."], "structure_relaxed_by_PET_MAD": {"cell_angstrom": [[0.0, 5.368, 0.0], [-12.396, 0.0, 0.0], [0.0, 0.0, 29.905]], "elements": ["Nb", "Nb", "Nb", "Nb", "Nb", "Nb", "Nb", "Nb", "C", "C", "C", "C", "C", "C", "C", "C", "Nb", "Nb", "Nb", "Nb", "Nb", "Nb", "Nb", "Nb", "Al", "Al", "Al", "Al", "Al", "Al", "Al", "Al", "Nb", "Nb", "Nb", "Nb", "Nb", "Nb", "Nb", "Nb", "C", "C", "C", "C", "C", "C", "C", "C", "Nb", "Nb", "Nb", "Nb", "Nb", "Nb", "Nb", "Nb", "Al", "Al", "Al", "Al", "Al", "Al", "Al", "Al", "Cu", "Cu", "Cu", "Cu", "Cu", "Cu", "Cu", "Cu", "Cu", "Cu", "Cu", "Cu", "Cu", "Cu", "Cu", "Cu", "Cu", "Cu", "Cu", "Cu", "Cu", "Cu", "Cu", "Cu", "Cu", "Cu", "Cu", "Cu", "Cu", "Cu", "Cu", "Cu", "Cu", "Cu", "Cu", "Cu", "Cu", "Cu", "Cu", "Cu"], "positions_angstrom": [[-9.296, 1.791, 5.5], [-10.845, 4.475, 5.5], [-6.196, 1.791, 5.5], [-7.746, 4.475, 5.5], [-3.098, 1.791, 5.5], [-4.647, 4.475, 5.5], [-12.394, 1.791, 5.5], [-1.548, 4.475, 5.5], [-9.296, 0.002, 6.677], [-10.845, 2.686, 6.677], [-6.197, 0.002, 6.677], [-7.746, 2.686, 6.677], [-3.098, 0.002, 6.677], [-4.647, 2.686, 6.677], [-12.395, 0.002, 6.677], [-1.548, 2.686, 6.677], [-7.747, 0.896, 7.939], [-9.296, 3.58, 7.939], [-4.648, 0.896, 7.939], [-6.198, 3.58, 7.939], [-1.549, 0.896, 7.939], [-3.098, 3.58, 7.939], [-10.846, 0.896, 7.939], [-12.395, 3.58, 7.939], [-9.297, 1.789, 10.19], [-10.846, 4.473, 10.19], [-6.198, 1.789, 10.19], [-7.747, 4.473, 10.19], [-3.099, 1.789, 10.19], [-4.648, 4.473, 10.19], [0.0, 1.789, 10.19], [-1.55, 4.473, 10.19], [-7.748, 0.896, 12.443], [-9.297, 3.581, 12.442], [-4.654, 0.896, 12.444], [-6.195, 3.58, 12.444], [-1.551, 0.897, 12.44], [-3.1, 3.58, 12.442], [-10.842, 0.896, 12.44], [-0.004, 3.58, 12.44], [-9.294, 5.36, 13.696], [-10.843, 2.689, 13.683], [-6.199, 5.364, 13.696], [-7.749, 2.693, 13.686], [-3.098, 5.376, 13.683], [-4.65, 2.682, 13.693], [-12.401, 5.374, 13.681], [-1.553, 2.675, 13.693], [-9.29, 1.79, 14.925], [-10.862, 4.477, 14.923], [-6.209, 1.791, 14.93], [-7.742, 4.471, 14.937], [-3.106, 1.788, 14.933], [-4.632, 4.475, 14.928], [-12.379, 1.792, 14.923], [-1.551, 4.472, 14.922], [-7.795, 0.881, 17.212], [-9.424, 3.55, 17.141], [-4.826, 0.853, 17.184], [-6.002, 3.532, 17.178], [-1.458, 0.864, 17.129], [-3.022, 3.559, 17.209], [-10.709, 0.867, 17.194], [-12.518, 3.555, 17.196], [-9.091, 4.894, 19.143], [-6.637, 4.879, 19.137], [-4.169, 4.795, 19.118], [-1.653, 4.777, 19.102], [-11.548, 4.823, 19.127], [-9.12, 7.464, 19.104], [-6.604, 7.474, 19.116], [-4.132, 7.556, 19.139], [-1.675, 7.577, 19.14], [-11.614, 7.52, 19.132], [-10.359, 6.182, 20.897], [-7.86, 6.191, 20.902], [-5.365, 6.175, 20.89], [-2.899, 6.163, 20.859], [-0.441, 6.164, 20.87], [-10.327, 3.483, 20.875], [-7.868, 3.48, 20.858], [-5.405, 3.49, 20.888], [-2.911, 3.506, 20.901], [-0.413, 3.5, 20.898], [-9.104, 4.835, 22.624], [-6.625, 4.835, 22.624], [-4.146, 4.835, 22.624], [-1.667, 4.835, 22.624], [-11.583, 4.835, 22.624], [-9.104, 7.519, 22.624], [-6.625, 7.519, 22.624], [-4.146, 7.519, 22.624], [-1.667, 7.519, 22.624], [-11.583, 7.519, 22.624], [-10.344, 6.177, 24.405], [-7.865, 6.177, 24.405], [-5.385, 6.177, 24.405], [-2.906, 6.177, 24.405], [-0.427, 6.177, 24.405], [-10.344, 3.493, 24.405], [-7.865, 3.493, 24.405], [-5.385, 3.493, 24.405], [-2.906, 3.493, 24.405], [-0.427, 3.493, 24.405]]}, "structure_relaxed_by_DFT": {"cell_angstrom": [[0.0, 5.368, 0.0], [-12.396, 0.0, 0.0], [0.0, 0.0, 29.905]], "elements": ["Nb", "Nb", "Nb", "Nb", "Nb", "Nb", "Nb", "Nb", "C", "C", "C", "C", "C", "C", "C", "C", "Nb", "Nb", "Nb", "Nb", "Nb", "Nb", "Nb", "Nb", "Al", "Al", "Al", "Al", "Al", "Al", "Al", "Al", "Nb", "Nb", "Nb", "Nb", "Nb", "Nb", "Nb", "Nb", "C", "C", "C", "C", "C", "C", "C", "C", "Nb", "Nb", "Nb", "Nb", "Nb", "Nb", "Nb", "Nb", "Al", "Al", "Al", "Al", "Al", "Al", "Al", "Al", "Cu", "Cu", "Cu", "Cu", "Cu", "Cu", "Cu", "Cu", "Cu", "Cu", "Cu", "Cu", "Cu", "Cu", "Cu", "Cu", "Cu", "Cu", "Cu", "Cu", "Cu", "Cu", "Cu", "Cu", "Cu", "Cu", "Cu", "Cu", "Cu", "Cu", "Cu", "Cu", "Cu", "Cu", "Cu", "Cu", "Cu", "Cu", "Cu", "Cu"], "positions_angstrom": [[-9.296, 1.791, 5.5], [-10.845, 4.475, 5.5], [-6.196, 1.791, 5.5], [-7.746, 4.475, 5.5], [-3.098, 1.791, 5.5], [-4.647, 4.475, 5.5], [-12.394, 1.791, 5.5], [-1.548, 4.475, 5.5], [-9.296, 0.002, 6.677], [-10.845, 2.686, 6.677], [-6.197, 0.002, 6.677], [-7.746, 2.686, 6.677], [-3.098, 0.002, 6.677], [-4.647, 2.686, 6.677], [-12.395, 0.002, 6.677], [-1.548, 2.686, 6.677], [-7.747, 0.896, 7.939], [-9.296, 3.58, 7.939], [-4.648, 0.896, 7.939], [-6.198, 3.58, 7.939], [-1.549, 0.896, 7.939], [-3.098, 3.58, 7.939], [-10.846, 0.896, 7.939], [-12.395, 3.58, 7.939], [-9.297, 1.789, 10.19], [-10.846, 4.473, 10.19], [-6.198, 1.789, 10.19], [-7.747, 4.473, 10.19], [-3.099, 1.789, 10.19], [-4.648, 4.473, 10.19], [0.0, 1.789, 10.19], [-1.55, 4.473, 10.19], [-7.746, 0.903, 12.428], [-9.294, 3.592, 12.426], [-4.65, 0.907, 12.428], [-6.197, 3.591, 12.429], [-1.551, 0.908, 12.425], [-3.1, 3.588, 12.426], [-10.844, 0.906, 12.422], [-0.001, 3.589, 12.421], [-9.295, 5.376, 13.684], [-10.842, 2.701, 13.669], [-6.197, 5.378, 13.686], [-7.748, 2.704, 13.672], [-3.096, 5.387, 13.67], [-4.649, 2.696, 13.683], [-12.4, 5.386, 13.667], [-1.55, 2.692, 13.682], [-9.29, 1.809, 14.912], [-10.865, 4.493, 14.914], [-6.213, 1.81, 14.917], [-7.744, 4.486, 14.938], [-3.104, 1.804, 14.933], [-4.63, 4.494, 14.917], [-12.379, 1.809, 14.916], [-1.553, 4.492, 14.91], [-7.79, 0.87, 17.192], [-9.445, 3.554, 17.131], [-4.831, 0.858, 17.164], [-6.006, 3.544, 17.16], [-1.447, 0.875, 17.121], [-3.031, 3.551, 17.189], [-10.709, 0.861, 17.17], [-12.52, 3.546, 17.174], [-9.085, 4.859, 19.146], [-6.656, 4.842, 19.129], [-4.196, 4.754, 19.076], [-1.649, 4.734, 19.054], [-11.53, 4.788, 19.09], [-9.133, 7.419, 19.058], [-6.582, 7.431, 19.072], [-4.115, 7.52, 19.121], [-1.682, 7.546, 19.15], [-11.635, 7.485, 19.097], [-10.37, 6.159, 20.852], [-7.859, 6.175, 20.858], [-5.359, 6.145, 20.847], [-2.9, 6.116, 20.818], [-0.446, 6.126, 20.827], [-10.324, 3.445, 20.831], [-7.87, 3.431, 20.817], [-5.414, 3.458, 20.844], [-2.918, 3.49, 20.858], [-0.406, 3.48, 20.854], [-9.105, 4.809, 22.557], [-6.626, 4.809, 22.557], [-4.146, 4.809, 22.557], [-1.667, 4.809, 22.557], [-11.584, 4.809, 22.557], [-9.105, 7.492, 22.557], [-6.626, 7.492, 22.557], [-4.146, 7.492, 22.557], [-1.667, 7.492, 22.557], [-11.584, 7.492, 22.557], [-10.344, 6.151, 24.337], [-7.865, 6.151, 24.337], [-5.386, 6.151, 24.337], [-2.907, 6.151, 24.337], [-0.428, 6.151, 24.337], [-10.344, 3.467, 24.337], [-7.865, 3.467, 24.337], [-5.386, 3.467, 24.337], [-2.907, 3.467, 24.337], [-0.428, 3.467, 24.337]]}, "notes_on_the_results": {"warnings": ["By PET-MAD's energies of known phases, these two would react, by 0.03 eV an atom. This is their contact before any new phase has grown."]}, "run_times": ["search of a film's placings with PET-MAD (104 atoms): 33 s on 16 vCPUs (Intel Xeon).", "r²SCAN+rVV10 relaxation of a slab, 5 runs (40 to 104 atoms): 53 to 306 s each on 16 vCPUs (AMD EPYC, Intel Xeon)."]}